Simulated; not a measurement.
{"formula": "K2NiF4", "space_group": "I4/mmm", "property": "phonon spectrum", "method": {"name": "harmonic phonons by finite displacements in r²SCAN+U", "program": "The DFT code for the forces and phonopy 4.13 for the interpolation, with our own scripts for the force constants and sums", "known_error": "In our tests of r²SCAN on magnetic insulators, mostly with a U, the highest optical frequency at Γ, without any longitudinal shift, was typically 1% from the measured one and at worst 35% (17 crystals), and the entropy, which lacks the spins' part, up to 22% too low (4)."}, "notes": ["The force constants are from frozen waves at 8 distinct wavevectors, on a superlattice that is at least 11 Å across.", "Its magnetic state has less symmetry than its space group, as has any distortion that comes with it, which can split modes, and where it makes two kinds of one named point, the softer is listed.", "The LO–TO splitting is from Born charges and ε∞ found by perturbation theory with PBEsol+U, on the crystal as relaxed in PBEsol+U, with a U of 6.2 eV on Ni, so the longitudinal modes and the highest frequency are less sure than the rest.", "The optical frequencies at Γ are without the shift of the longitudinal modes.", "The sums over the modes are given whether or not the crystal survives to each temperature, and leave out anharmonicity, thermal expansion and the spins' part.", "An instability between the calculated wavevectors could be missed, as could a weak one to a uniform strain.", "The Debye temperature is that of a Debye spectrum with the same mean frequency, and can lie far from the usual one, which rests on the sound waves.", "The dispersion's lines are in the reciprocal axes of the conventional cell, and run from Γ up to the wave that doubles the primitive cell. A point with * is interpolated, which is least sure for the lowest branches, and can make a real mode imaginary. At ζ = 0 the longitudinal modes have their shift for that direction. The moments make some equivalent directions unlike. Each line is only one of those, and its indices don't say which.", "Wavevectors q are in the reciprocal axes of the conventional cell.", "The remaining notes are on the crystal's structure and ground state.", "In our tests on five chlorides and bromides, the gap in r²SCAN with a U was up to 1.5 eV too narrow. We have tested no fluoride, whose gap may be several eV too narrow.", "r²SCAN+U can choose the wrong magnetic order, or give one to a crystal that really has none."], "values": {"has_imaginary_modes": false, "highest_frequency_cm-1": 525, "optical_frequencies_at_gamma_cm-1": [111, 111, 130, 130, 165, 165, 172, 181, 181, 187, 210, 242, 242, 283, 376, 378, 456, 456], "highest_longitudinal_frequency_at_gamma_cm-1": 510, "frequencies_at_zone_boundary_cm-1": {"q = (0, 0, 1)": [41, 41, 97, 97, 108, 133, 133, 160, 160, 165, 170, 186, 186, 210, 242, 242, 294, 409, 441, 456, 456], "q = (1/2, 1/2, 0)": [93, 100, 108, 120, 124, 132, 138, 152, 154, 168, 181, 186, 239, 243, 270, 300, 302, 322, 382, 383, 525], "q = (1/2, 0, 1/2)": [100, 103, 105, 106, 108, 134, 138, 163, 168, 174, 193, 201, 212, 213, 249, 261, 328, 332, 391, 454, 488]}, "dispersion_cm-1": {"(ζ, 0, 0)": {"ζ = 0": [0, 0, 0, 111, 111, 130, 160, 165, 165, 172, 181, 187, 187, 210, 241, 283, 294, 376, 378, 456, 510], "ζ = 1/4*": [53, 58, 106, 110, 121, 124, 143, 162, 165, 177, 187, 192, 207, 226, 232, 274, 297, 361, 380, 455, 504], "ζ = 1/2*": [98, 100, 106, 107, 113, 134, 139, 162, 163, 175, 195, 201, 212, 214, 248, 261, 317, 343, 389, 454, 488], "ζ = 3/4*": [69, 80, 100, 106, 127, 135, 153, 160, 161, 162, 165, 190, 198, 226, 232, 281, 284, 349, 415, 455, 496], "ζ = 1": [41, 41, 97, 97, 108, 133, 133, 160, 160, 165, 170, 186, 186, 210, 242, 242, 294, 409, 441, 456, 456]}, "(ζ, ζ, 0)": {"ζ = 0": [0, 0, 0, 111, 111, 130, 160, 165, 165, 172, 181, 187, 187, 210, 241, 283, 294, 376, 378, 456, 510], "ζ = 1/8*": [34, 50, 75, 112, 117, 137, 154, 156, 162, 177, 181, 191, 195, 218, 242, 278, 293, 367, 379, 447, 515], "ζ = 1/4*": [66, 87, 116, 123, 125, 140, 151, 151, 151, 167, 185, 192, 221, 231, 255, 265, 293, 350, 381, 424, 523], "ζ = 3/8*": [88, 107, 108, 122, 135, 135, 136, 147, 156, 163, 185, 187, 240, 248, 255, 284, 295, 334, 383, 396, 525], "ζ = 1/2": [93, 100, 108, 120, 124, 132, 138, 152, 154, 168, 181, 186, 239, 243, 270, 300, 302, 322, 382, 383, 525]}, "(0, 0, ζ)": {"ζ = 0": [0, 0, 0, 111, 111, 130, 130, 165, 165, 181, 181, 187, 204, 210, 241, 241, 290, 376, 456, 456, 461], "ζ = 1/4*": [14, 14, 34, 109, 109, 130, 130, 164, 164, 182, 182, 184, 200, 210, 242, 242, 291, 380, 456, 456, 459], "ζ = 1/2*": [28, 28, 67, 104, 104, 132, 132, 162, 162, 177, 184, 184, 190, 210, 242, 242, 292, 390, 454, 456, 456], "ζ = 3/4*": [38, 38, 95, 99, 99, 133, 133, 161, 161, 170, 176, 185, 185, 210, 242, 242, 294, 402, 446, 456, 456], "ζ = 1": [41, 41, 97, 97, 108, 133, 133, 160, 160, 165, 170, 186, 186, 210, 242, 242, 294, 409, 441, 456, 456]}}, "density_of_states": {"bin_width_cm-1": 40, "percent_of_modes": [0, 3, 15, 23, 17, 8, 10, 5, 4, 5, 3, 2, 3, 1]}, "mean_frequency_cm-1": 218, "mean_frequency_by_element_cm-1": {"K": 135, "Ni": 243, "F": 254}, "debye_temperature_of_the_mean_frequency_K": 419, "widest_gap_cm-1": 0, "zero_point_energy_meV_per_atom": 40.6, "vibrational_free_energy_meV_per_atom": {"50 K": 40, "100 K": 38, "200 K": 23, "298 K": -2, "600 K": -119, "1000 K": -333}, "vibrational_entropy_J_per_K_mol_atoms": {"50 K": 2.1, "100 K": 8.3, "200 K": 19.9, "298 K": 28.4, "600 K": 44.8, "1000 K": 57.3}, "isochoric_heat_capacity_J_per_K_mol_atoms": {"50 K": 5.1, "100 K": 13.0, "200 K": 20.0, "298 K": 22.4, "600 K": 24.2, "1000 K": 24.7}, "isochoric_specific_heat_at_298_K_J_per_g_K": 0.736, "mean_on_site_force_constant_N_per_m": {"K": 46, "Ni": 248, "F": 89}, "rms_displacement_along_one_axis_at_298_K_Å": {"K": 0.119, "Ni": 0.08, "F": 0.12}, "rms_displacement_along_one_axis_at_0_K_Å": {"K": 0.059, "Ni": 0.04, "F": 0.067}, "rms_displacement_by_axis_at_298_K_Å": {"K": {"c": 0.106, "perpendicular to c": 0.125}, "Ni": {"c": 0.088, "perpendicular to c": 0.076}, "F": {"c": 0.116, "perpendicular to c": 0.121}}}, "structure": {"cell": {"a": 4.01, "c": 13.039}, "sites": [["K", "4e", 0, 0, 0.3548], ["Ni", "2a", 0, 0, 0], ["F", "4c", 0, 0.5, 0], ["F", "4e", 0, 0, 0.1539]], "relaxed_in": "r²SCAN+U (U = 2.4 eV on Ni)", "starting_structure": "a measured one from the Crystallography Open Database"}, "ground_state": {"method": "r²SCAN+U", "program": "dft", "energy_above_hull_meV_per_atom": 0, "magnetic_order": "antiferromagnetic"}, "notes_on_the_results": {"notes": ["The zone's boundary is listed only where a wave doubles the cell. The softest mode there has 37% of its kinetic energy on F, 31% on Ni and 31% on K, and moves the atoms mostly perpendicular to c.", "The spectrum has no gap wider than 6 cm⁻¹.", "The forces are those of its calculated antiferromagnetic order at 0 K."]}, "run_times": {"this_property": ["r²SCAN+U single point, 15 runs (14 atoms, 48 k-points, spin-polarised): 18 to 42 s each on 4 vCPUs (AMD EPYC), summing to 7.1 min.", "r²SCAN+U single point, 37 runs (28 atoms, 24 k-points, spin-polarised): 10 to 30 s each on 16 vCPUs (AMD EPYC), summing to 10 min.", "PBEsol+U single point, 2 runs (14 atoms, spin-polarised): 12 s (48 k-points) and 16 s (200 k-points) on 4 vCPUs (AMD EPYC).", "PBEsol+U relaxation (14 atoms, 48 k-points, spin-polarised, 5 steps): 14 s on 4 vCPUs (AMD EPYC).", "PBEsol+U single point with band energies (14 atoms, 200 k-points, bands at 60 k-points, spin-polarised): 13 s on 16 vCPUs (AMD EPYC).", "PBEsol+U single point with band energies (14 atoms, 200 k-points, bands at 17 k-points, spin-polarised): 21 s on 4 vCPUs (AMD EPYC).", "PBEsol+U DFPT permittivity and Born charges with their ground state (14 atoms, 48 k-points, further k-points of its own for the field's response, spin-polarised): 16 s on 16 vCPUs (AMD EPYC).", "phonopy, phonon spectrum and thermal properties from given force constants (7 atoms): 3 s on 4 vCPUs (AMD EPYC).", "phonopy, phonon density of states from given force constants (7 atoms): 2 s on 4 vCPUs (AMD EPYC).", "phonopy, phonon dispersion from given force constants (7 atoms): 2 s on 4 vCPUs (AMD EPYC).", "Together these used 3.4 vCPU-hours."]}}